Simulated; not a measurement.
{"formula": "Rb2HgPdF6", "space_group": "Fm-3m", "property": "electric field gradients and quadrupole couplings", "method": {"name": "r²SCAN", "program": "dft", "known_error": "In our tests on 74 crystals, none a known magnet or with a U, 83 quadrupole couplings lay typically 10% from the measured ones, but small ones can be far off, and in four salts with nearly degenerate d orbitals Fe's Mössbauer splittings were mostly 1.6 to 3 times too large."}, "notes": ["The gradients are for atoms at rest. Vzz is the tensor's principal value of largest size. A coupling is the size of eQVzz/h, for the isotope's tabulated quadrupole moment Q (Stone, IAEA, INDC(NDS)-0833, 2021).", "Spin–orbit coupling is left out, which can move the gradients at and beside Hg. In our tests it moved some heavy elements' by next to nothing, and Bi's in Bi₂Se₃ by over half.", "The remaining notes are on the crystal's structure and ground state.", "r²SCAN can choose the wrong magnetic order, or give one to a crystal that really has none."], "caution": "The crystal's structure or ground state is in some doubt; see the notes after the results.", "structure": {"cell": {"a": 8.848}, "sites": [["Rb", "8c", 0.25, 0.25, 0.25], ["Hg", "4a", 0, 0, 0], ["Pd", "4b", 0.5, 0.5, 0.5], ["F", "24e", 0.257, 0, 0]], "relaxed_in": "r²SCAN", "starting_structure": "a calculated one from the Materials Project"}, "values": {"sites": {"Rb": {"Vzz_1e21_V_per_m2": -0.089, "asymmetry": 0.0, "isotope": "87Rb", "quadrupole_coupling_size_MHz": 0.288, "highest_NQR_line_MHz": 0.144}, "Hg": {"Vzz_1e21_V_per_m2": null}, "Pd": {"Vzz_1e21_V_per_m2": null}, "F": {"Vzz_1e21_V_per_m2": 13.3, "asymmetry": 0.0, "Vzz_axis": "along ⟨100⟩ (along its bonds to Hg and Pd)"}}}, "ground_state": {"method": "r²SCAN", "program": "dft", "energy_above_hull_meV_per_atom": 18, "magnetic_order": "antiferromagnetic"}, "notes_on_the_results": {"notes": ["In 10²¹ V/m², Vzz comes out as −0.71 (asymmetry 0.00) at Hg. That isn't given as a value, since this run lacks the harder PAW data that we use for that element.", "In 10²¹ V/m², Vzz comes out as +0.53 (asymmetry 0.00) at Pd. That isn't given as a value, since it's what is left of large parts that cancel, on which our codes have disagreed.", "Among the atoms of F, Vzz lies along 3 different directions.", "By Löwdin's projections, F's p orbital along the axis of Vzz holds 1.79 electrons, and the two across it 1.97 each on average. These counts move charge from anions to cations, so they compare only between sites with like neighbours, and to about 0.03 electron. In our tests an imbalance of under 0.2 electron followed the gradient poorly.", "The gradients are those of the magnetic state, whose order, uneven filling of the orbitals or slight distortion can give a site a gradient or an asymmetry that the structure's symmetry forbids. Where it makes a site's atoms differ, the largest is given. Vzz runs from +12.6 to +13.3 at F. An NQR line leaves out the hyperfine field of that order, which would split it.", "The remaining notes are on the crystal's structure and ground state.", "In its magnetic order, a distortion strains the crystal by up to 0.4%, which is averaged out in the structure that is given.", "Without a U, the gap in r²SCAN of a compound with moments on an open d shell can be several times too narrow."]}, "run_times": {"this_property": ["r²SCAN single point with electric field gradients (20 atoms, 108 k-points, spin-polarised): 16 s on 16 vCPUs (Intel Xeon).", "r²SCAN single point (20 atoms, 108 k-points, spin-polarised): 16 s on 16 vCPUs (Intel Xeon).", "Together these used 8.5 vCPU-minutes."]}}